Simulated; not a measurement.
{"formula": "Rb2CdThO4", "space_group": "P2/m", "property": "relaxed structure and formation energy", "method": {"name": "r²SCAN", "program": "our DFT code", "known_error": "On oxides and halides in our tests, it missed measured formation enthalpies by 0.07 eV per atom and volumes by 1% on average. Its competing phases and elements may have used any of our builds. Put on one zero, their energies agreed within 0.13 meV per atom in nine of ten, but about one magnetic run in fifty ended in another state."}, "notes": ["A learned potential took the relaxation's first steps, and DFT finished it. No distortion of lower symmetry was looked for, except any that an order of spins or orbitals brings, so the crystal may be unstable against one.", "The values with spin–orbit coupling rest on a further run, with no atom moved. All the others leave it out. In our tests on ThN and ThTe, the coupling raised the formation energy by 0.01 eV per atom in our DFT code, but by 0.06 and 0.03 in VASP.", "The hull is built from a list of measured and predicted phases of these elements, in the same method. Most of those were relaxed by a learned potential and then loosely by DFT, which in a few left the potential's cell as it was.", "In our tests the cohesive energies of Th to Cm missed by up to 1 eV per atom.", "A label such as Rb1 counts that element's sites, in the structure's order.", "The formation energy is relative to bcc Rb, hcp Cd, fcc Th and O₂ molecules.", "Our list of phases has no other structure of this formula, so none was compared.", "Thorium has no stable isotope, so this crystal is radioactive.", "The gap in r²SCAN is typically 20 to 30% too narrow, by our tests.", "With spin–orbit coupling a gap in r²SCAN is usually too narrow, so it needn't be nearer the real one than the gap without."], "values": {"formation_energy_eV_per_atom": -2.328, "energy_above_hull_meV_per_atom": 46, "cohesive_energy_eV_per_atom": 4.81, "band_gap_eV": 2.75, "gap_is_direct": false, "least_direct_gap_eV": 3.08, "density_g_per_cm3": 6.68, "volume_Å3_per_atom": 17.99, "magnetic_order": "none", "formation_energy_with_spin_orbit_eV_per_atom": -2.328, "band_gap_with_spin_orbit_eV": 2.61, "least_direct_gap_with_spin_orbit_eV": 3.01, "dimensions_of_bonding": 3, "is_polar": false, "nearest_neighbours_Å": {"Th–O": 2.31, "Cd–O": 2.4, "Rb–O": 2.82}, "neighbours": {"Rb1": "6 O (4 at 2.93 and 2 at 2.99 Å) [RbO₆ octahedron, angles 77 to 103°]", "Rb2": "6 O (2 at 2.82 and 4 at 2.92 Å)", "Cd": "6 O (4 at 2.40 and 2 at 2.50 Å) [CdO₆ octahedron, angles 82 to 98°]", "Th": "6 O (2 at 2.31 and 4 at 2.36 Å) [ThO₆ octahedron, angles 79 to 101°]", "O1": "1 Th at 2.31 Å, 2 Cd at 2.40 Å and 3 Rb (2 at 2.92 and 1 at 2.99 Å)", "O2": "2 Th at 2.36 Å, 1 Cd at 2.50 Å and 3 Rb (1 at 2.82 and 2 at 2.93 Å)"}, "shortest_distances_of_other_pairs_Å": {"Rb–Rb": 3.53, "Cd–Th": 3.53, "Cd–Cd": 3.63, "Th–Th": 3.63, "Rb–Cd": 3.8, "Rb–Th": 3.8}, "lowest_mixture_of_other_formulas": [{"formula": "Rb2ThO3", "space_group": "C2/m", "share_of_atoms": 0.75, "formation_energy_eV_per_atom": -2.747, "structure_is_by_analogy": true}, {"formula": "CdO", "space_group": "Fm-3m", "share_of_atoms": 0.25, "formation_energy_eV_per_atom": -1.257, "structure_is_from": "the Materials Project"}], "energy_above_that_mixture_meV_per_atom": 46}, "structure": {"cell": {"a": 6.05, "b": 3.635, "c": 6.905, "beta": 108.55}, "sites": [["Rb", "1a", 0, 0, 0], ["Rb", "1e", 0.5, 0.5, 0], ["Cd", "1f", 0, 0.5, 0.5], ["Th", "1g", 0.5, 0, 0.5], ["O", "2m", 0.2364, 0, 0.6795], ["O", "2n", 0.2907, 0.5, 0.3107]], "relaxed_in": "r²SCAN", "before_relaxation": {"source": "a calculated one from the Alexandria database", "space_group": "P2/m", "cell": {"a": 6.176, "b": 3.654, "c": 6.984, "beta": 109}, "sites": [["Rb", "1a", 0, 0, 0], ["Rb", "1e", 0.5, 0.5, 0], ["Cd", "1f", 0, 0.5, 0.5], ["Th", "1g", 0.5, 0, 0.5], ["O", "2m", 0.2385, 0, 0.6771], ["O", "2n", 0.2972, 0.5, 0.3093]]}}, "notes_on_the_results": {"notes": ["Through its 6 O, Cd shares edges with 2 Cd and 4 Th. Through its 6 O, Th shares edges with 4 Cd and 2 Th. That count leaves out Rb.", "No moments survive from a start with parallel spins.", "The band gap is indirect, from the zone-boundary point k = (0.5, 0, 0) to Γ. The least direct gap lies at Γ. Here k is in the reciprocal axes of the conventional cell."]}, "run_times": {"relaxation_and_ground_state": ["The learned potential PET-MAD, first guess at the structure, which DFT may not use (8 atoms): 11 s on 4 vCPUs (Intel Xeon).", "Our DFT code, r²SCAN single point, 3 runs (8 atoms): from 9 s (50 k-points) to 25 s (72 k-points, spin-polarised) on 4 vCPUs (Intel Xeon), summing to 51 s.", "Our DFT code, r²SCAN relaxation (8 atoms, 72 k-points, 5 steps): 17 s on 4 vCPUs (Intel Xeon).", "Our DFT code, r²SCAN single point with band energies, 2 runs (8 atoms, 72 k-points): 16 s (bands at 32 k-points) and 23 s (bands at 134 k-points) on 4 vCPUs (Intel Xeon).", "Our DFT code, r²SCAN+SOC single point with band energies (8 atoms, 50 k-points, bands at 12 k-points): 22 s on 4 vCPUs (Intel Xeon).", "Our DFT code, r²SCAN+SOC single point with band energies (8 atoms, 50 k-points, with a search for the band edges over many further k-points): 7 s on 16 vCPUs (Intel Xeon).", "Together these used 11 vCPU-minutes."]}}